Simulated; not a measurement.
{"material": "amorphous SiO₂/largely crystalline HfO₂ with an oxide layer of 75% Ge and 25% Ba", "family": "dipole layers between amorphous silica and largely crystalline hafnia", "design": {"dopant": "Ba", "codopant": "Ge", "share": 75}, "added_cations_1e14_per_cm2": {"Ba": 1.81, "Ge": 5.44}, "method": "Learned potentials made this structure. NEP89 quenched the two films, and PET-MAD relaxed them, and then, with every mass set to 25 u, melted the middle of the stack at 5000 K, held it at 3200 K for 4.5 ps, cooled it to 1400 K in 9 ps and then to 100 K, and relaxed it. r²SCAN at 500 eV (PAW, Γ point, dipole correction) then relaxed it for up to 12 steps, towards 0.12 eV/Å. Atoms tagged 0 stayed where the potentials put them, and those tagged 2 moved as one body. The undoped stacks' and crystalline oxides' values were calculated beforehand in the DFT code, with the same PAW files. A threshold shift is the vacuum step of a blank, which is the same stack with a layer of HfO₂, less this stack's.", "check_against_measurements": "This method missed its check: for six elements, differences between mean shifts were 0.32 V off, where 0.25 was allowed and predicting no change gives 0.44. That supports a large change's direction, and not its size. The other quantities are unchecked. No measured shift was compared for Ba. No measured shift was compared for Ge.", "limits": "There is no silicon channel, gate metal or fixed charge, and the layer was put at the interface by hand. The potentials have no explicit long-range electrostatics. PET-MAD's energies favour large dipoles more than r²SCAN's do, so it probably exaggerates differences between layers. The slab's free faces can set its gap. The melt's height is fixed by an assumed volume for each oxide, which the added thickness mostly repeats.", "note": "This is one small glass. Its step scatters from glass to glass by 0.6 to 1.2 V, depending on the layer, so only the mean of many is a prediction. A state's shares are as the DFT code divides it among the atoms, and another division would give other shares.", "zero_of_the_shifts": "The blank only adds HfO₂ to HfO₂, which should shift nothing, yet its vacuum step lies 0.26 ± 0.05 V from that of the stack with no layer, for an unknown cause. So the zero of these shifts is unsure by about that much, and those from the blank were mostly more negative than the measured ones.", "threshold_shift_of_all_cells_V": {"mean": -0.513, "standard_error": 0.077, "cells": 126, "mean_from_the_stack_with_no_layer": -0.243}, "r2SCAN": {"vacuum_step_hafnia_less_silica_eV": -1.439, "slab_gap_eV": 3.422, "highest_filled_state_shares": {"O": 0.94, "Si": 0.04, "Hf": 0.0, "Ge": 0.01, "Ba": 0.02}, "lowest_empty_state_shares": {"O": 0.53, "Si": 0.0, "Hf": 0.14, "Ge": 0.33, "Ba": 0.0}, "threshold_shift_V": 0.057, "largest_force_left_eV_per_angstrom": 0.297, "dopants": {"Ba": {"effective_coordination_number": 6.19, "oxygen_bond_angstrom": 2.732, "share_of_its_oxygens_on_Si": 0.42, "share_of_its_oxygens_on_Hf": 0.5}, "Ge": {"effective_coordination_number": 4.11, "oxygen_bond_angstrom": 1.783, "share_of_its_oxygens_on_Si": 0.14, "share_of_its_oxygens_on_Hf": 0.68}}, "Si_O_Si_bridges": 44, "oxygens_on_one_Si": 8, "O_O_bonds": 0}, "structure_from_the_learned_potentials": {"cell_angstrom": [10.5, 10.5, 29.0], "elements": "O O O O O O O O Si O Si O O O Si O Si O O Si O Si O O Si Si Si O O O Si O O O Si O Si O O O Si O O O O O O O O Si Si Si Si O Si O O O O Si O O Si O Si O Si O O O Si Si Hf O O Hf Hf O O O O Hf O O O O O Hf O Hf O O O O Hf O O Hf O Hf O Hf O O O O O O Hf O O O O Hf Hf Hf O Hf O O Hf O O O Hf O Hf O O O Hf Hf O O Hf O Hf O O O Hf O Hf O O Ge Ba Ge Ge O Ge O O Ge O O O O O O O O O Ge O Ba", "tags": "0010101011011011001010000001111001010101011010001010001011110011101010112121222212122121111211212112121222112222121121221121221221221121111212111111111111111111111111", "positions_angstrom": [[5.346, 7.885, 5.393], [6.791, 5.822, 5.794], [5.246, 1.844, 12.04], [0.037, 2.566, 6.609], [7.947, 2.211, 12.022], [3.437, 4.273, 8.028], [6.426, 6.442, 11.775], [1.665, 0.792, 5.641], [3.696, 8.938, 11.129], [9.231, 1.373, 9.942], [1.586, 2.216, 6.403], [7.546, 4.635, 10.103], [0.04, 8.315, 11.2], [2.336, 8.826, 7.139], [8.081, 0.34, 9.372], [1.77, 3.564, 9.804], [7.77, 0.373, 6.242], [4.191, 5.452, 5.769], [6.851, 0.426, 10.459], [1.474, 7.513, 7.616], [6.825, 0.249, 13.308], [8.383, 5.905, 6.063], [7.542, 0.557, 7.837], [5.347, 9.317, 7.589], [9.937, 8.491, 5.853], [5.214, 8.133, 8.704], [2.143, 9.734, 5.778], [10.242, 3.431, 11.429], [5.069, 8.684, 11.977], [3.924, 8.455, 9.597], [1.207, 7.113, 15.401], [5.153, 6.782, 7.789], [8.458, 3.424, 7.928], [2.607, 2.23, 12.275], [2.932, 2.97, 8.843], [3.397, 0.012, 11.19], [5.375, 6.476, 6.192], [8.707, 6.742, 10.457], [8.534, 5.994, 7.688], [2.506, 7.975, 11.638], [9.028, 3.075, 6.43], [7.876, 8.65, 11.844], [10.084, 4.847, 9.261], [8.937, 9.77, 5.942], [1.053, 5.752, 11.234], [9.098, 7.178, 5.316], [3.725, 9.862, 5.337], [1.899, 6.135, 6.836], [8.803, 9.366, 9.477], [8.52, 4.809, 8.798], [6.405, 8.02, 11.398], [2.922, 4.879, 6.597], [5.168, 9.394, 5.961], [10.449, 7.977, 7.307], [9.017, 8.314, 10.675], [0.84, 8.941, 5.074], [6.421, 8.094, 9.763], [10.394, 1.046, 12.39], [10.452, 7.015, 14.355], [9.458, 2.02, 11.438], [6.382, 10.398, 5.528], [2.355, 1.893, 7.789], [1.279, 7.305, 10.814], [3.931, 2.246, 9.874], [6.722, 1.094, 11.978], [8.192, 1.866, 5.734], [3.787, 1.583, 11.36], [2.261, 3.598, 5.805], [1.541, 7.302, 9.214], [8.988, 4.465, 5.578], [0.571, 4.407, 10.436], [7.803, 5.68, 11.342], [3.91, 2.438, 23.501], [0.534, 6.716, 16.829], [2.621, 4.192, 23.871], [2.231, 10.383, 16.197], [1.244, 4.19, 22.401], [0.122, 9.441, 22.104], [7.902, 5.934, 21.91], [7.897, 9.435, 21.91], [9.131, 4.114, 19.419], [3.907, 9.438, 23.502], [9.103, 7.708, 20.055], [5.375, 5.939, 22.103], [5.061, 7.688, 23.922], [1.291, 9.401, 18.144], [2.648, 9.439, 21.918], [2.661, 2.237, 19.823], [6.779, 1.996, 18.057], [10.357, 4.61, 17.725], [1.752, 3.981, 17.215], [7.866, 7.687, 23.862], [3.807, 9.994, 17.866], [2.067, 4.106, 20.254], [1.244, 7.691, 22.403], [9.267, 9.435, 18.148], [2.616, 0.689, 23.873], [2.725, 9.538, 19.634], [4.006, 7.844, 19.698], [3.912, 5.938, 23.499], [6.622, 0.689, 20.274], [6.496, 4.19, 22.396], [9.094, 0.872, 19.775], [10.307, 7.691, 23.926], [5.063, 4.189, 23.924], [2.618, 7.692, 23.874], [1.504, 7.849, 20.189], [8.939, 6.188, 17.97], [9.155, 9.438, 23.494], [2.652, 5.942, 21.918], [0.125, 2.441, 22.105], [5.371, 9.441, 22.106], [9.77, 4.3, 15.74], [9.157, 2.44, 23.494], [8.898, 5.715, 14.624], [0.04, 0.644, 18.34], [5.058, 0.69, 23.926], [5.278, 0.774, 18.647], [7.865, 0.691, 23.859], [10.305, 0.69, 23.923], [10.47, 7.718, 18.544], [9.876, 2.508, 17.543], [7.868, 4.192, 23.872], [6.653, 7.613, 20.276], [6.488, 0.69, 22.394], [7.899, 2.448, 21.911], [8.042, 9.532, 19.774], [0.128, 5.942, 22.11], [10.31, 4.188, 23.925], [1.32, 0.642, 20.227], [1.242, 0.69, 22.401], [9.157, 5.938, 23.497], [6.734, 4.24, 20.248], [3.951, 0.657, 20.184], [6.491, 7.69, 22.393], [7.128, 4.899, 15.546], [2.534, 6.025, 19.74], [4.127, 2.619, 18.456], [0.696, 5.844, 19.127], [2.65, 2.436, 21.919], [7.974, 5.874, 19.703], [5.372, 2.441, 22.105], [7.825, 2.543, 19.672], [8.566, 1.714, 15.078], [3.412, 6.024, 17.975], [1.384, 1.507, 13.334], [8.956, 9.738, 14.33], [10.023, 2.338, 15.702], [3.084, 2.864, 16.936], [7.808, 7.349, 15.384], [3.607, 5.698, 16.265], [6.343, 9.372, 18.446], [1.937, 8.523, 15.591], [6.55, 6.408, 16.187], [4.178, 4.053, 16.076], [1.91, 1.541, 18.004], [4.909, 6.812, 15.777], [8.479, 5.249, 12.736], [6.364, 6.509, 18.031], [1.978, 0.127, 14.153], [2.352, 5.992, 15.1], [0.276, 0.552, 16.234], [0.84, 2.681, 14.529], [5.549, 7.846, 18.908], [3.569, 1.491, 15.946], [6.151, 2.436, 15.035]]}, "structure_after_r2SCAN": {"cell_angstrom": [10.5, 10.5, 29.0], "elements": "O O O O O O O O Si O Si O O O Si O Si O O Si O Si O O Si Si Si O O O Si O O O Si O Si O O O Si O O O O O O O O Si Si Si Si O Si O O O O Si O O Si O Si O Si O O O Si Si Hf O O Hf Hf O O O O Hf O O O O O Hf O Hf O O O O Hf O O Hf O Hf O Hf O O O O O O Hf O O O O Hf Hf Hf O Hf O O Hf O O O Hf O Hf O O O Hf Hf O O Hf O Hf O O O Hf O Hf O O Ge Ba Ge Ge O Ge O O Ge O O O O O O O O O Ge O Ba", "tags": "0010101011011011001010000001111001010101011010001010001011110011101010112121222212122121111211212112121222112222121121221121221221221121111212111111111111111111111111", "positions_angstrom": [[5.346, 7.885, 5.393], [6.791, 5.822, 5.794], [5.309, 1.874, 11.964], [0.037, 2.566, 6.609], [8.01, 2.124, 11.974], [3.437, 4.273, 8.028], [6.38, 6.423, 11.748], [1.665, 0.792, 5.641], [3.693, 8.944, 11.122], [9.286, 1.31, 9.903], [1.586, 2.216, 6.403], [7.483, 4.61, 10.044], [0.019, 8.282, 11.131], [2.336, 8.826, 7.139], [8.109, 0.304, 9.344], [1.769, 3.547, 9.8], [7.77, 0.373, 6.242], [4.191, 5.452, 5.769], [6.866, 0.393, 10.404], [1.474, 7.513, 7.616], [6.76, 0.181, 13.214], [8.383, 5.905, 6.063], [7.542, 0.557, 7.837], [5.347, 9.317, 7.589], [9.937, 8.491, 5.853], [5.214, 8.133, 8.704], [2.143, 9.734, 5.778], [10.273, 3.386, 11.426], [5.052, 8.665, 11.977], [3.923, 8.447, 9.596], [0.967, 7.07, 15.016], [5.153, 6.782, 7.789], [8.458, 3.424, 7.928], [2.676, 2.285, 12.176], [2.932, 2.97, 8.843], [3.441, 0.032, 11.153], [5.375, 6.476, 6.192], [8.667, 6.691, 10.437], [8.534, 5.994, 7.688], [2.479, 8.011, 11.629], [9.028, 3.075, 6.43], [7.869, 8.61, 11.811], [10.072, 4.833, 9.288], [8.937, 9.77, 5.942], [1.08, 5.737, 11.23], [9.098, 7.178, 5.316], [3.725, 9.862, 5.337], [1.899, 6.135, 6.836], [8.788, 9.315, 9.434], [8.52, 4.809, 8.798], [6.383, 8.004, 11.391], [2.922, 4.879, 6.597], [5.168, 9.394, 5.961], [10.449, 7.977, 7.307], [8.995, 8.262, 10.633], [0.84, 8.941, 5.074], [6.417, 8.081, 9.759], [10.501, 0.985, 12.31], [10.269, 7.015, 13.912], [9.519, 1.96, 11.395], [6.382, 10.398, 5.528], [2.355, 1.893, 7.789], [1.279, 7.293, 10.8], [3.987, 2.254, 9.811], [6.749, 1.059, 11.91], [8.192, 1.866, 5.734], [3.856, 1.598, 11.29], [2.261, 3.598, 5.805], [1.559, 7.278, 9.205], [8.988, 4.465, 5.578], [0.58, 4.394, 10.444], [7.729, 5.635, 11.29], [3.554, 2.368, 23.087], [0.121, 6.661, 16.356], [2.265, 4.121, 23.457], [2.15, 10.255, 15.983], [0.888, 4.12, 21.987], [-0.234, 9.37, 21.69], [7.546, 5.863, 21.496], [7.541, 9.365, 21.496], [8.792, 4.001, 19.055], [3.551, 9.368, 23.087], [8.754, 7.639, 19.613], [5.019, 5.869, 21.689], [4.705, 7.618, 23.508], [0.997, 9.265, 17.799], [2.292, 9.368, 21.504], [2.311, 2.191, 19.438], [6.473, 1.904, 17.607], [10.086, 4.46, 17.451], [1.564, 3.83, 17.081], [7.51, 7.617, 23.448], [3.568, 9.603, 17.539], [1.646, 4.044, 19.893], [0.888, 7.621, 21.988], [8.955, 9.366, 17.717], [2.26, 0.618, 23.458], [2.41, 9.409, 19.3], [3.698, 7.72, 19.43], [3.556, 5.868, 23.085], [6.261, 0.644, 19.837], [6.14, 4.12, 21.982], [8.758, 0.787, 19.35], [9.951, 7.621, 23.512], [4.707, 4.119, 23.509], [2.262, 7.621, 23.46], [1.177, 7.741, 19.817], [8.631, 6.038, 17.585], [8.799, 9.368, 23.079], [2.296, 5.872, 21.503], [-0.231, 2.37, 21.691], [5.015, 9.37, 21.692], [9.664, 4.171, 15.447], [8.801, 2.369, 23.08], [8.8, 5.694, 14.487], [-0.228, 0.502, 17.977], [4.702, 0.619, 23.511], [4.874, 0.725, 18.102], [7.509, 0.621, 23.444], [9.949, 0.619, 23.508], [10.131, 7.628, 18.133], [9.74, 2.372, 17.243], [7.512, 4.122, 23.457], [6.309, 7.576, 19.865], [6.132, 0.62, 21.979], [7.543, 2.377, 21.496], [7.692, 9.477, 19.352], [-0.228, 5.871, 21.696], [9.954, 4.118, 23.51], [0.967, 0.57, 19.818], [0.886, 0.62, 21.986], [8.801, 5.867, 23.082], [6.376, 4.171, 19.824], [3.606, 0.57, 19.698], [6.135, 7.62, 21.978], [6.994, 4.851, 15.338], [2.237, 5.934, 19.342], [3.873, 2.739, 18.299], [0.416, 5.803, 18.702], [2.294, 2.366, 21.505], [7.6, 5.798, 19.291], [5.016, 2.37, 21.691], [7.451, 2.436, 19.274], [8.532, 1.663, 14.761], [3.15, 6.06, 17.558], [1.488, 1.49, 13.199], [8.814, 9.621, 14.268], [9.986, 2.237, 15.407], [2.963, 2.818, 16.702], [7.596, 7.328, 15.096], [3.382, 5.653, 15.874], [6.038, 9.326, 18.021], [1.703, 8.461, 15.269], [6.327, 6.369, 15.841], [3.912, 3.977, 15.703], [1.779, 1.313, 17.602], [4.701, 6.689, 15.298], [8.388, 5.118, 12.653], [6.038, 6.496, 17.65], [2.295, 0.225, 14.032], [2.086, 5.915, 14.754], [0.153, 0.422, 15.874], [0.962, 2.604, 14.456], [5.175, 7.836, 18.503], [3.845, 1.295, 16.161], [6.123, 2.403, 14.846]]}, "run_times": ["melt and quench of 2 cells with the learned potential PET-MAD, 64 runs (166 atoms): 2,185 to 6,612 s each on 4 vCPUs (AMD EPYC, Intel Xeon).", "r²SCAN relaxation, 128 runs (166 atoms): 106 to 1,053 s each on 16 vCPUs (AMD EPYC, Intel Xeon).", "HSE06 single point, 4 runs (166 atoms): 388 to 528 s each on 16 vCPUs (AMD EPYC)."]}